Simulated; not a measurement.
{"fragment": "CH3O", "formula": "CH3O", "covered_by": "PF3*, 4 in the cell, or 3.6 a nm²", "face": "Mo(110)", "about": "Part of a network of reactions for the thermal atomic layer deposition of Mo on itself. The slab was cut from the crystal at rev-vdW-DF2's lattice (a = 3.149 Å), and is 6.7 Å thick, with its lowest 50% of atoms held. In rev-vdW-DF2's tests of this slab with Cl, CO and an adatom, a finer k-mesh than the energies' moved an energy of adsorption by up to 0.03 eV (1.5%), a wider cell (where the site was the same) by 0.02 eV (0.8%), and more held layers by 0.02 eV (0.9%), where the percentages are of those energies' mean size. ", "method": "Plane-wave PAW DFT in our DFT code. rev-vdW-DF2 made the structures and vibrations, from starts that learned potentials proposed, and r²SCAN+rVV10, optB88-vdW and RPBE are single points on those structures. optB88-vdW is close kin to rev-vdW-DF2, so their agreement shows little. RPBE has no dispersion, so it binds large fragments too weakly, to the slab and to each other. A star marks what is adsorbed. Energies are electronic, with no zero-point energy unless they say so. PET-MAD ran with D3 dispersion. The slab is Mo64, with its lowest 32 atoms held, in a cell of 1.12 nm² by 22.5 Å, with a dipole correction. Its k-mesh is 2×2 shifted for structures and 3×3 for energies, which are extrapolated from a Gaussian smearing of 0.2 eV. Each energy had a search for lower electronic states. rev-vdW-DF2's also tested for a magnet, and the other methods have spin only where it found one. In a bond or a structure the slab's atoms are marked (s) and the layer's (l), and z is from the slab's highest atom under the layer alone. Atoms count as bonded within 1.22 times the sum of their covalent radii plus 0.1 Å, and hollows of different stacking aren't told apart. Wavenumbers are with the slab held still, so by the reduced mass the stretch of a bond to one of its atoms is too low, by up to about half where that atom is much the lighter. The layer is held still too, so the stretch of a heavy atom's bond to one of its light atoms can be several times too low. The layer's copies are spectators, and whatever the equation names is added to them. Every structure has that same count, which stay whole on the slab but are arranged anew, and its energy is taken against the layer alone, as its own search arranged it, which needn't be the lowest way. What is added can squeeze the spectators into the rest of a small cell, which can cost more than on a wide face at this coverage. Only a metal atom that is added, bare or in a complex, may bond to spectators, and not if one of its ligands is their like. Any other bond to one counts as another species, and so as another step. Whether such a layer would form, or last at a process's temperature, isn't tested here.", "the_layer_alone_in_rev-vdW-DF2": {"copies_by_their_bonds": {"P to 2 Mo": 4}}, "known_errors": ["Against 9 binding energies of H, O and small molecules on Ru, Rh and Ir, derived from measurements, the mean absolute error was 0.33 eV (29% of the mean size) in rev-vdW-DF2, 0.49 (43%) in r²SCAN+rVV10, 0.33 (29%) in optB88-vdW and 0.29 (25%) in RPBE. In rev-vdW-DF2, all of them were too strong. RPBE's error is mostly that of NH₃ and two alkanes, which it binds too weakly or not at all. In rev-vdW-DF2, 7 differences between them of over 0.2 eV (0.61 on average) were 25% off, and 100% had the right sign. So rev-vdW-DF2 missed our pass mark (0.2 eV and 25%, with differences under 50% off and 85% right in sign). Trends between faces are barely tested. No measured case had a halogen, a precursor or a large ligand, or was on Mo or a compound.", "That check is of clean faces. Among spectators only two values were checked, water's binding among O on Ru and CO's barrier to burning among O on Rh (with 0.44 of a layer, against the measured 0.5), and the mean absolute error was 0.18 eV (20% of the mean size) in rev-vdW-DF2, 0.33 (37%) in r²SCAN+rVV10, 0.18 (21%) in optB88-vdW and 0.27 (30%) in RPBE. These are too few for a pass.", "A lower arrangement may exist. A fragment that is no step's reactant has seldom had such a start.", "Of 161 random states and tops on covered faces, a search twice as long from another seed found one lower by over 0.1 eV for 29 (18%), by 1.12 eV at most, and only a higher one for 25. It found one for 1 of the 2 that had none.", "In 14 random cases with no spin in the narrower cells, VASP's r²SCAN+rVV10 gave the saddles' heights over their two ends within 0.008 eV of this program's on average (1.0% of their mean size), and 0.04 eV at worst."], "search": "The learned potential PET-MAD relaxed 72 starts, and then 32 changes to the lowest. Some were set aside, as a spectator broke up (1 start). Another learned potential relaxed the lowest again. DFT relaxed 5 of the proposed structures.", "reaction": "CH4(g) + H2O(g) → CH3O* + 1.5 H2(g)", "its_energy_eV": {"covered": {"rev-vdW-DF2": -0.72, "r²SCAN+rVV10": -0.68, "optB88-vdW": -0.84, "RPBE": 0.19, "range": "1.03 eV, 170% of their mean size (0.16 eV without RPBE)", "signs": "differ, but only by RPBE's"}, "clean": {"rev-vdW-DF2": -0.54, "r²SCAN+rVV10": -0.57, "optB88-vdW": -0.63, "RPBE": 0.31}}, "rise_from_the_clean_face_eV": {"rev-vdW-DF2": -0.19, "r²SCAN+rVV10": -0.12, "optB88-vdW": -0.21, "RPBE": -0.12, "range": "0.09 eV, 56% of their mean size (0.09 eV without RPBE)", "signs": "agree"}, "in_rev-vdW-DF2": {"bonded": "O to 3 Mo", "bonded_on_the_clean_face": "O to 3 Mo", "bonds_to_the_slab_Å": {"O5–Mo(s)": [2.13, 2.21, 2.22]}, "own_bonds_Å": {"C1–H2": 1.1, "C1–H3": 1.1, "C1–H4": 1.1, "C1–O5": 1.46}, "bader_charge_e": -0.54, "bader_charges_e": {"C1": 0.42, "H2": 0.06, "H3": 0.06, "H4": 0.05, "O5": -1.14}, "work_function_eV": {"the_layer_alone": 5.43, "with_it": 5.3}, "wavenumbers_cm-1": "131 155 189 285 306 357 927 1128 1131 1414 1426 1435 2958 3045 3059", "to_the_nearest_spectators_Å": ["H3–F(l) 2.43", "H4–F(l) 2.66", "H2–F(l) 2.75"], "structure_Å": "C1 0.00 0.00 2.85; H2 -0.84 -0.63 3.19; H3 0.94 -0.34 3.31; H4 -0.19 1.05 3.10; O5 0.12 -0.12 1.40; Mo(s) 1.60 0.69 -0.04; Mo(s) -1.19 0.77 -0.02; Mo(s) -0.22 -1.81 0.03; F(l) 2.18 -2.20 2.36; F(l) 1.13 3.30 2.55; F(l) -3.11 0.90 3.42"}, "run_times": ["a search for a fragment's layers with the learned potential PET-MAD (100 atoms): 1,724 s on 16 vCPUs (AMD EPYC).", "anneals by molecular dynamics, and relaxations with a learned potential, and not DFT (80 atoms): 136 s on one shared H100.", "relaxations with a learned potential, and not DFT, 2 runs (80 to 85 atoms): 2 to 3 s each on one shared H100.", "rev-vdW-DF2 relaxation of a slab in our DFT code, 9 runs (80 to 85 atoms): 126 to 510 s each on 16 vCPUs (AMD EPYC, Intel Xeon).", "rev-vdW-DF2 single point on a slab in our DFT code, with a search for lower electronic states, 3 runs (80 to 85 atoms): 33 to 387 s each on 16 vCPUs (AMD EPYC).", "a search for a fragment's poses with the learned potential PET-MAD (69 atoms): 102 s on 16 vCPUs (AMD EPYC).", "a search for a fragment's poses among spectators with the learned potential PET-MAD (85 atoms): 568 s on 16 vCPUs (Intel Xeon).", "r²SCAN+rVV10 single point on a slab in our DFT code, with a search for lower electronic states, 2 runs (80 to 85 atoms): 118 to 218 s each on 16 vCPUs (AMD EPYC, Intel Xeon).", "optB88-vdW single point on a slab in our DFT code, with a search for lower electronic states, 2 runs (80 to 85 atoms): 39 to 81 s each on 16 vCPUs (AMD EPYC).", "RPBE single point on a slab in our DFT code, with a search for lower electronic states, 2 runs (80 to 85 atoms): 34 to 152 s each on 16 vCPUs (AMD EPYC, Intel Xeon).", "rev-vdW-DF2 force constants of an adsorbate by finite differences in our DFT code (85 atoms): 463 s on 16 vCPUs (AMD EPYC)."]}